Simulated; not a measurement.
{"formula": "PuMn2Si2", "space_group": "I4/mmm", "property": "electric field gradients and quadrupole couplings", "method": {"name": "r²SCAN", "program": "dft", "known_error": "In our tests on 74 crystals, none a known magnet or with a U, 83 quadrupole couplings lay typically 10% from the measured ones, but small ones can be far off, and in four salts with nearly degenerate d orbitals Fe's Mössbauer splittings were mostly 1.6 to 3 times too large."}, "notes": ["The gradients are for atoms at rest. Vzz is the tensor's principal value of largest size. A coupling is the size of eQVzz/h, for the isotope's tabulated quadrupole moment Q (Stone, IAEA, INDC(NDS)-0833, 2021).", "Spin–orbit coupling is left out, which can move the gradients at and beside Pu. In our tests it moved some heavy elements' by next to nothing, and Bi's in Bi₂Se₃ by over half.", "The gradients are those of the magnetic state, whose order, uneven filling of the orbitals or slight distortion can give a site a gradient or an asymmetry that the structure's symmetry forbids. Where it makes a site's atoms differ, the largest is given. An NQR line leaves out the hyperfine field of that order, which would split it.", "The remaining notes are on the crystal's structure and ground state.", "A partly filled 5f shell has several states in r²SCAN, and a calculation can end in one that is up to 0.1 eV per atom above the lowest, with another gap and another ranking of the magnetic orders. In our tests, r²SCAN's volumes for metals with moments on plutonium ran from 6% too small to 10% too large.", "The ground state's moments on plutonium are the spins alone, without the orbital moments that spin–orbit coupling brings. The real moments on plutonium, and their order, may be quite different, and in many such metals they vanish.", "DFT can miss strong correlation in the 5f bands of plutonium, so the real states at the Fermi level may be quite different.", "r²SCAN can give a metal moments that are too large, or that the real one lacks, and can choose the wrong order.", "r²SCAN's large moments on Mn made several metals' volumes over 5% too large in our tests."], "caution": "Some of these results are doubtful; see the notes after them.", "values": {"sites": {"Pu": {"Vzz_1e21_V_per_m2": null}, "Mn": {"Vzz_1e21_V_per_m2": -1.62, "asymmetry": 0.27, "Vzz_axis": "at 29° to its shortest bond (to Si)", "isotope": "55Mn", "quadrupole_coupling_size_MHz": 12.9, "highest_NQR_line_MHz": 3.81}, "Si": {"Vzz_1e21_V_per_m2": 1.43, "asymmetry": 0.03}}}, "structure": {"cell": {"a": 4.015, "c": 10.503}, "sites": [["Pu", "2a", 0, 0, 0], ["Mn", "4d", 0, 0.5, 0.25], ["Si", "4e", 0, 0, 0.3873]], "relaxed_in": "r²SCAN", "starting_structure": "a calculated one from the Materials Project"}, "ground_state": {"method": "r²SCAN", "program": "dft", "energy_above_hull_meV_per_atom": 0, "magnetic_order": "antiferromagnetic"}, "notes_on_the_results": {"notes": ["In 10²¹ V/m², Vzz comes out as +12.2 (asymmetry 0.58) at Pu. That isn't given as a value, since the f shell may be partly filled, and this calculation can't be relied on for which of its orbitals are filled.", "By Löwdin's projections, Mn's d orbitals hold 5.65 electrons, and dxy + dx²−y² − (dxz + dyz)/2 − dz² is −0.04, with z along the axis of Vzz. These counts move charge from anions to cations, so they compare only between sites with like neighbours, and to about 0.03 electron. A positive imbalance makes Vzz more positive, but uneven p orbitals, which aren't counted, often outweigh it.", "At Si, a coarser mesh of k-points may change the gradient by up to a quarter, or by 0.04 × 10²¹ V/m² where it is small.", "The remaining notes are on the crystal's structure and ground state.", "In its magnetic order, a distortion strains the crystal by up to 2.2% and shifts atoms by up to 0.04 Å, which is averaged out in the structure that is given.", "Spin–orbit coupling takes the ground state's density of states at the Fermi level from 0.39 to 0.25 per eV per atom."]}, "run_times": {"this_property": ["r²SCAN single point with electric field gradients, 2 runs (10 atoms, spin-polarised): 56 s (1,152 k-points) and 2.4 min (3,000 k-points) on 16 vCPUs (AMD EPYC).", "r²SCAN single point (10 atoms, 648 k-points, spin-polarised): 46 s on 16 vCPUs (AMD EPYC).", "Together these used 65 vCPU-minutes."]}}